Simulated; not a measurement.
{"formula": "Ba2NiPtN", "space_group": "P4/mmm", "property": "orbital make-up of the electronic states", "method": {"name": "r²SCAN, with Löwdin's projections of the states", "program": "our DFT code", "known_error": "In our tests on 61 crystals, our DFT code and VASP agreed within 0.05 eV on a centre and 1 point on a share nine times in ten, but another choice of orbitals often changes a share by 10 to 60% of itself, and typically moves a centre by 0.1 eV, or by 0.3 for an early metal's d and 0.7 for a metal's p."}, "notes": ["Our DFT code projects the states on free atoms' orbitals, made orthogonal by Löwdin's method, and our own script averages over energy, so counts and shares are approximate.", "A shell's centre is the mean energy of the middle 80% of its filled states, over all its element's atoms, and its marks are the means around their 10% and 90% points. Its count includes its share of the bonds, so a formally empty shell has one too.", "What a shell has below the lowest energy that is counted, as in the 2s bands of N, O and F, is left out, so its count can be short.", "Energies are from the Fermi level, and states are counted down to −12 eV, or −17 for Ba 5p. A shell may have gaps between its marks, so its centre is a mean and needn't be a level. Weight in a distant band can pull a mark far out, and the centre too.", "Densities of states are of both spins, and are converged to about 5%, except beside narrow peaks and in dips. Those at the Fermi level are averaged over about 0.1 eV, so beside a steep edge they take in its tail.", "The rest of the states lies in shells that aren't named, such as most elements' outer s, or in no orbital, as between the atoms. Most metals' empty p shells aren't projected on, so their neighbours' counts and shares take in part of that weight.", "The empty d shell of Ba is projected on for the shares, and not for the counts.", "The d shell of Ba is wide enough to take in part of the neighbours' states, so its weight at the Fermi level can be too high.", "These states are calculated without spin–orbit coupling, which would split Ba 5p and Pt 5d."], "values": {"filled_shells": {"Ba 5p": {"electrons_per_atom": 6.0, "centre_eV": -13.33, "lower_mark_eV": -14.3, "upper_mark_eV": -12.6}, "Ni 3d": {"electrons_per_atom": 8.6, "centre_eV": -2.17, "lower_mark_eV": -4.4, "upper_mark_eV": -1.2}, "Pt 5d": {"electrons_per_atom": 9.5, "centre_eV": -2.04, "lower_mark_eV": -2.6, "upper_mark_eV": -1.4}, "N 2p": {"electrons_per_atom": 4.4, "centre_eV": -3.68, "lower_mark_eV": -5.9, "upper_mark_eV": -1.1}}, "states_at_the_fermi_level_per_eV_per_atom": 0.31, "mean_states_per_eV_per_atom_in_ranges_from_the_fermi_level": {"−1.5 to 0 eV": 0.5, "−0.3 to 0 eV": 0.42, "0 to 0.3 eV": 0.32, "0 to 1.5 eV": 0.41}, "shares_at_the_fermi_level_percent": {"Ni 3d": 38, "Ba 5d": 27, "N 2p": 23, "Pt 5d": 5, "the rest": 6}, "states_at_the_fermi_level_per_eV_per_atom_of_its_element": {"Ba 5d": 0.21, "Ni 3d": 0.59, "Pt 5d": 0.072, "N 2p": 0.36}}, "structure": {"cell": {"a": 5.668, "c": 3.532}, "sites": [["Ba", "2e", 0, 0.5, 0.5], ["Ni", "1a", 0, 0, 0], ["Pt", "1c", 0.5, 0.5, 0], ["N", "1b", 0, 0, 0.5]], "relaxed_in": "r²SCAN", "starting_structure": "a calculated one from the Alexandria database"}, "ground_state": {"method": "r²SCAN", "program": "our DFT code", "energy_above_hull_meV_per_atom": 70, "magnetic_order": "none"}, "notes_on_the_results": {"notes": ["Within 1.5 eV of the Fermi level the density of states, per eV and atom and averaged over about 0.1 eV, is highest (2.15) at the lower end of that range. Within 1.5 eV of the Fermi level it is lowest (0.26) at +0.65 eV."]}, "run_times": {"this_property": ["Our DFT code, r²SCAN single point with density of states, 2 runs (5 atoms, 360 k-points, 2,736-point k-mesh for the density of states): 42 to 44 s each on 4 vCPUs (Intel Xeon).", "Of these, the runs added for the analysis of the shells (methods run: r²SCAN) used 2.8 vCPU-minutes.", "Of these, the runs added for the analysis of the Fermi level (methods run: r²SCAN) used 2.9 vCPU-minutes.", "A calculation may also rest on runs that weren't added for it."]}}